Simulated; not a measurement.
{"formula": "Rb2LiRhCl6", "space_group": "P-3m1", "property": "spin–orbit splittings at the band edges", "method": {"name": "r²SCAN with spin–orbit coupling", "program": "dft", "known_error": "In our tests on 11 semiconductors with no atom heavier than tellurium, r²SCAN's split-off energies were typically 5% under the measured ones (in Carrier and Wei, arXiv:cond-mat/0403409), while its gaps are usually too narrow, and its spin splittings have had only one test against measurement (Sakano et al., arXiv:1205.3005)."}, "notes": ["The bands, and so the gap, were made self-consistent with spin–orbit coupling, with no atom moved.", "The crystal has an inversion, which with time reversal keeps every level twofold, so no band's spins are split.", "The remaining notes are on the crystal's structure and ground state.", "In our tests on compounds of Rh, Ir, Pd, Pt or Au with oxygen or a halogen, the gap in r²SCAN+rVV10 was typically 30 to 50% narrower than HSE06's, which may itself be too wide."], "structure": {"cell": {"a": 6.888, "c": 5.928}, "sites": [["Rb", "2d", "1/3", "2/3", 0.2634], ["Li", "1a", 0, 0, 0], ["Rh", "1b", 0, 0, 0.5], ["Cl", "6i", 0.1606, 0.8394, 0.7311]], "relaxed_in": "r²SCAN+rVV10", "starting_structure": "a calculated one from the Materials Project"}, "values": {"r²SCAN_gap_without_the_coupling_eV": 1.98, "r²SCAN_gap_with_the_coupling_eV": 1.96, "valence_top_at": "M", "conduction_bottom_at": "L", "valence_spin_splitting_meV": 0, "valence_spin_splitting_coefficient_α_eV_Å": 0, "conduction_spin_splitting_meV": 0, "conduction_spin_splitting_coefficient_α_eV_Å": 0}, "ground_state": {"method": "r²SCAN+rVV10", "program": "dft", "energy_above_hull_meV_per_atom": 0, "magnetic_order": "none"}, "notes_on_the_results": {"notes": ["Without the coupling, neither edge is a threefold level that lies clear of the other bands, so no split-off energy is given."]}, "run_times": {"this_property": ["r²SCAN single point, 2 runs (10 atoms): 6 s (48 k-points) and 9 s (180 k-points) on 4 vCPUs (AMD EPYC).", "r²SCAN single point with band energies, 3 runs (10 atoms, 48 k-points): from 8 s (bands at 15 k-points) to 12 s (bands at 53 k-points) on 4 vCPUs, summing to 31 s.", "r²SCAN+SOC single point with band energies (10 atoms, 48 k-points, with a search for the band edges over many further k-points): 9 s on 16 vCPUs (AMD EPYC).", "Together these used 5.5 vCPU-minutes."]}}